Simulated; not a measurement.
{"formula": "MnFeIr4Ga2", "space_group": "P4/mmm", "property": "Mössbauer parameters", "of": {"nucleus": "193Ir"}, "method": {"name": "r²SCAN", "program": "dft", "known_error": "These runs use the DFT code's usual PAW data, as the ground state did."}, "notes": ["The hyperfine field rests on the calculated magnetic order, leaves out its orbital and dipolar parts, which can be as large, and isn't given as a value. It has hardly been tested at this nucleus, and may be several times off.", "Spin–orbit coupling is left out, which can move the gradients at and beside Ir. In our tests it moved some heavy elements' by next to nothing, and Bi's in Bi₂Se₃ by over half.", "The gradients are those of the magnetic state, whose order, uneven filling of the orbitals or slight distortion can give a site a gradient or an asymmetry that the structure's symmetry forbids.", "The remaining notes are on the crystal's structure and ground state.", "r²SCAN can give a metal moments that are too large, or that the real one lacks, and can choose the wrong order."], "values": {"sites": {"Ir": {"isomer_shift_mm_per_s": -0.86, "quadrupole_splitting_mm_per_s": -0.35, "Vzz_1e21_V_per_m2": -2.08, "asymmetry": 0.79, "Vzz_axis": "at right angles to c", "contact_hyperfine_field_T": null}}}, "structure": {"cell": {"a": 4.271, "c": 6.044}, "sites": [["Mn", "1a", 0, 0, 0], ["Fe", "1d", 0.5, 0.5, 0.5], ["Ir", "4i", 0, 0.5, 0.254], ["Ga", "1b", 0, 0, 0.5], ["Ga", "1c", 0.5, 0.5, 0]], "relaxed_in": "r²SCAN", "starting_structure": "a calculated one from the Open Quantum Materials Database"}, "ground_state": {"method": "r²SCAN", "program": "dft", "energy_above_hull_meV_per_atom": 0, "magnetic_order": "ferromagnetic"}, "notes_on_the_results": {"notes": ["The parameters are for atoms at rest. Velocities are for the γ ray of 73 keV. The splitting has the sign of eQVzz, for the ground level's tabulated quadrupole moment Q of +751 mb (Stone, IAEA, INDC(NDS)-0833, 2021).", "At Ir the calculation gives a contact hyperfine field of −95.2 T, counted as positive along the crystal's net spin moment.", "By Löwdin's projections in the DFT code, Ir's d orbitals hold 8.16 electrons, and dxy + dx²−y² − (dxz + dyz)/2 − dz² is −0.03, with z along the axis of Vzz. These counts move charge from anions to cations, so they compare only between sites with like neighbours, and to about 0.03 electron. A positive imbalance makes Vzz more positive, but uneven p orbitals, which aren't counted, often outweigh it.", "The isomer shift is against Ir metal, from the density at the nucleus by a straight line that is fitted to the measured shifts of 7 sites. So few sites make the known error itself unsure, and five of them are complex ions, which we calculated in salts of our own choice."]}, "run_times": {"this_property": ["r²SCAN single point with electric field gradients (8 atoms, 3,528 k-points, spin-polarised): 43 s on 16 vCPUs (Intel Xeon).", "r²SCAN single point with electric field gradients on a coarser k-mesh as a check (8 atoms, 1,694 k-points, spin-polarised): 2.3 min on 4 vCPUs (Intel Xeon).", "r²SCAN single point (8 atoms, 768 k-points, spin-polarised): 66 s on 4 vCPUs (AMD EPYC).", "Together these used 25 vCPU-minutes."]}}